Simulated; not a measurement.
{"formula": "K6PuO6", "space_group": "R-3", "property": "Bader charges", "method": {"name": "r²SCAN+U (U = 1 eV on Pu), with Bader's analysis of the density", "program": "our DFT code", "known_error": "In our tests on over 100 crystals, our DFT code's and VASP's mean charges of an element differed by 0.01 e in the median, and by about 0.3 e at most, in perchlorates, where our DFT code's match a calculation with all the electrons."}, "notes": ["A Bader charge is not an oxidation state: in a salt it's usually smaller, and in an alloy it also counts how the atoms share the space.", "Our own script averages the atoms' charges, and gives any maximum of the density on a bond between two like atoms of a non-metal or metalloid to those atoms.", "The values leave out spin–orbit coupling.", "The remaining notes are on the crystal's structure and ground state.", "With spin–orbit coupling a gap in r²SCAN+U is usually too narrow, so it needn't be nearer the real one than the gap without.", "r²SCAN+U can choose the wrong magnetic order, or give one to a crystal that really has none."], "caution": "The crystal's structure or ground state is in some doubt; see the notes after the results.", "structure": {"cell": {"a": 10.157, "c": 8.169}, "sites": [["K", "18f", 0.0477, 0.2602, 0.6625], ["Pu", "3a", 0, 0, 0], ["O", "18f", 0.0366, 0.1837, 0.1501]], "relaxed_in": "r²SCAN+U (U = 1 eV on Pu)", "starting_structure": "a guess, made by putting other elements into another crystal's structure, and relaxing or resizing it with learned potentials"}, "values": {"mean_charges_e": {"K": 0.81, "Pu": 2.6, "O": -1.25}, "mean_basin_volumes_Å3": {"K": 20.0, "Pu": 14.3, "O": 17.3}}, "ground_state": {"method": "r²SCAN+U", "program": "our DFT code", "energy_above_hull_meV_per_atom": 0, "magnetic_order": "ferromagnetic", "kind_of_order_is_decided_in_this_method": false}, "notes_on_the_results": {"notes": ["The basins leave out 2% of the cell, where the density is under 0.001 electrons per bohr³.", "The remaining notes are on the crystal's structure and ground state.", "The ground state's moments on plutonium are the spins alone, without the orbital moments that spin–orbit coupling brings. The real moments on plutonium, and their order, may be quite different, or they may vanish.", "The magnetic order is undecided, since the lowest states are too close to rank with confidence."]}, "run_times": {"this_property": ["Our DFT code, r²SCAN+U single point with Bader charges (13 atoms, 6×6×6 k-mesh, spin-polarised): 22 s on 16 vCPUs (AMD EPYC)."]}}